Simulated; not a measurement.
{"formula": "Ca2MnSbO6", "space_group": "P2_1/m", "property": "dielectric response", "method": {"name": "r²SCAN+U (U = 1.7 eV on Mn) finite displacements for the vibrations and the Born charges, by forces and Berry phases, and HSE06 perturbation theory for the electronic permittivity, at 0 K, in its magnetic order", "program": "dft", "known_error": "In our tests of this method on magnetic insulators in which HSE06 gave a value, most of them with a U, the electronic permittivity was typically 5% from the measured one (12 crystals, whose mean errors reached 10%), and the static one typically 7% (15, many measured at room temperature, whose mean errors reached 21%)."}, "notes": ["Perturbation theory here doesn't take r²SCAN with spin, so the electronic permittivity is HSE06's, on the same structure.", "The indices and the reflectance, at normal incidence, hold well below the gap and above the vibrations, and the polarisability is by Clausius and Mossotti's relation. A single permittivity is a mean over directions, and the single index and the reflectance follow from the mean electronic permittivity. The principal indices are listed lowest first, and the birefringence is their spread.", "Tensors have x along a and y in the plane of a and b, and a Born tensor is that of the atom at its site's listed position, with a row for each direction of the field. An element's sites are numbered in the structure's order.", "The listed frequencies are harmonic, at Γ and transverse, with each degenerate set given once. Stability away from Γ wasn't calculated.", "The values leave out spin–orbit coupling.", "The remaining notes are on the crystal's structure and ground state.", "A real form can lie above another if it is made at high pressure or temperature. DFT can also misrank two forms, as r²SCAN puts rutile above anatase, and hcp Co above bcc.", "In our tests on oxides, the gap in r²SCAN with a U missed measured ones by 0.5 eV on average, and was about as often too wide as too narrow.", "r²SCAN+U can choose the wrong magnetic order, or give one to a crystal that really has none."], "caution": "Some of these results are doubtful; see the notes after them.", "values": {"static_permittivity": 17.7, "electronic_permittivity": 4.22, "ionic_permittivity": 13.5, "refractive_index": 2.05, "principal_refractive_indices": [1.957, 2.071, 2.132], "birefringence": 0.176, "reflectance_below_the_gap": 0.119, "electronic_polarisability_Å3_per_formula_unit": 14.6, "static_permittivity_tensor": [[17.7, 0, -2.6], [0, 19.8, 0], [-2.6, 0, 15.5]], "electronic_permittivity_tensor": [[3.93, 0, 0.19], [0, 4.55, 0], [0.19, 0, 4.19]], "born_charges_e": [{"site": "Ca1", "mean": 2.43, "tensor": [[2.49, 0, -0.03], [0, 2.35, 0], [-0.34, 0, 2.45]]}, {"site": "Ca2", "mean": 2.46, "tensor": [[2.42, 0, -0.01], [0, 2.39, 0], [0.32, 0, 2.58]]}, {"site": "Mn", "mean": 3.66, "tensor": [[3.0, 0.3, 0.63], [-0.77, 4.32, -0.46], [0.22, 0.13, 3.66]]}, {"site": "Sb", "mean": 4.97, "tensor": [[5.0, -0.53, 0.19], [0.57, 5.06, -0.11], [1.08, -0.29, 4.85]]}, {"site": "O1", "mean": -2.3, "tensor": [[-1.92, 0, -0.05], [0, -3.25, 0], [-0.18, 0, -1.75]]}, {"site": "O2", "mean": -2.37, "tensor": [[-1.64, 0, 0.16], [0, -4.02, 0], [0.3, 0, -1.44]]}, {"site": "O3", "mean": -2.27, "tensor": [[-2.47, -0.03, -0.84], [-0.08, -1.57, -0.14], [-0.91, -0.13, -2.76]]}, {"site": "O4", "mean": -2.16, "tensor": [[-2.2, 0.14, 0.4], [0.01, -1.86, -0.09], [0.21, -0.09, -2.42]]}], "infrared_active_frequencies_cm-1": [106, 111, 141, 145, 166, 186, 189, 211, 227, 240, 240, 244, 262, 280, 294, 304, 323, 324, 332, 344, 358, 374, 400, 410, 435, 454, 482, 502, 614, 625, 633, 652, 687], "permittivity_that_each_adds": [2.89, 0.56, 0.7, 0.17, 0.01, 0.01, 0.8, 0.44, 0.17, 0.12, 0.03, 0.11, 0.83, 1.43, 0.18, 0.47, 0.1, 0.01, 0.42, 1.21, 0.39, 0.42, 0.44, 0.22, 0.06, 0.16, 0.34, 0.04, 0.0, 0.4, 0.05, 0.16, 0.12], "other_optical_frequencies_cm-1": [134, 165, 180, 188, 211, 229, 232, 249, 269, 294, 302, 342, 350, 367, 426, 430, 458, 470, 488, 541, 551, 656, 708, 759], "highest_polar_longitudinal_frequency_cm-1": 766}, "structure": {"cell": {"a": 5.525, "b": 7.615, "c": 5.613, "beta": 93.96}, "sites": [["Ca", "2e", 0.0205, 0.25, 0.56], ["Ca", "2e", 0.5081, 0.25, 0.0388], ["Mn", "2a", 0, 0, 0], ["Sb", "2d", 0.5, 0, 0.5], ["O", "2e", 0.6018, 0.25, 0.4625], ["O", "2e", 0.9194, 0.25, 0.9653], ["O", "4f", 0.1977, 0.0473, 0.2966], ["O", "4f", 0.32, 0.0497, 0.7787]], "relaxed_in": "r²SCAN+U (U = 1.7 eV on Mn)", "starting_structure": "a calculated one from the Materials Project"}, "ground_state": {"method": "r²SCAN+U", "program": "dft", "energy_above_hull_meV_per_atom": 14, "magnetic_order": "antiferromagnetic"}, "notes_on_the_results": {"notes": ["Of the 13.5 that the ions add to the mean permittivity, 2.89 comes from the vibration at 106 cm⁻¹ (kinetic energy 46% Ca, 21% Mn, 17% O and 16% Sb), 1.43 from that at 280 cm⁻¹ (49% O, 26% Mn and 21% Sb) and 1.21 from that at 344 cm⁻¹ (72% O, 12% Mn and 12% Sb). The polar vibrations' mean frequency, weighted by what each adds and taken over inverse squares, is 173 cm⁻¹.", "The lowest optical vibration's kinetic energy is 46% Ca, 21% Mn, 17% O and 16% Sb, and the highest one's 99% O.", "Where the gap without exact exchange is narrow or closed, as it is here, HSE06's electronic permittivity can be far off.", "The structure's symmetry forbids piezoelectricity.", "For comparison, the crystal was relaxed again and calculated wholly in PBEsol, with a U of 3.9 eV on Mn. Its volume there is 0.1% smaller. That gives a mean electronic permittivity of 5.29 and a static one of 20.1, with the lowest vibration at 98 cm⁻¹. That relaxation, and any run in PBEsol with phonons or Berry phases, count in this record's times, but not in its values.", "The remaining notes are on the crystal's structure and ground state.", "Another structure of this formula, one from the Materials Project in space group P-1, lies 13 meV per atom below the crystal."]}, "run_times": {"this_property": ["r²SCAN+U finite-difference Γ-point phonons with their ground state (40 atoms, 48 k-points, spin-polarised): 1.7 h on 16 vCPUs (AMD EPYC).", "r²SCAN+U single point with Berry-phase polarisation, 9 runs (40 atoms, 140 k-points, spin-polarised): 5.5 to 7.8 min each on 16 vCPUs (AMD EPYC), summing to 64 min.", "r²SCAN+U single point with Berry-phase polarisation, 26 runs (40 atoms, 140 k-points, spin-polarised): 5.9 to 11 min each on 32 vCPUs (AMD EPYC), summing to 3.4 h.", "HSE06 single point (40 atoms, 16 k-points, spin-polarised): 15 min on 16 vCPUs (AMD EPYC).", "HSE06 DFPT permittivity and Born charges with their ground state (40 atoms, 16 k-points, spin-polarised): 69 min on 32 vCPUs (AMD EPYC).", "PBEsol+U single point, 4 runs (40 atoms, spin-polarised): from 12 s (24 k-points) to 33 s (90 k-points) on 16 vCPUs, summing to 96 s.", "PBEsol+U search for the lowest filling of the orbitals (40 atoms, 6 k-points, spin-polarised, light settings): 22 s on 4 vCPUs (AMD EPYC).", "PBEsol+U relaxation (40 atoms, 40 k-points, spin-polarised, 6 steps): 27 s on 16 vCPUs (AMD EPYC).", "PBEsol+U single point with band energies, 2 runs (40 atoms, 90 k-points, spin-polarised): 32 s (bands at 15 k-points) and 82 s (bands at 88 k-points) on 16 vCPUs (AMD EPYC).", "PBEsol+U DFPT Γ-point phonons, permittivity and Born charges with their ground state (40 atoms, 48 k-points, 192-point k-mesh for the field's response in a reduced basis, spin-polarised): 98 min on 32 vCPUs (AMD EPYC).", "Together these used 248 vCPU-hours."]}}